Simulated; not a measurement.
{"formula": "Ca3Ag4In7", "space_group": "C2/m", "property": "relaxed structure and formation energy", "method": {"name": "r²SCAN", "program": "dft", "known_error": "On alloys and other crystals with few anions or none in our tests, it missed measured formation enthalpies by 0.05 eV per atom and volumes by 1.5% on average. Its competing phases and elements may have used any of our builds. Put on one zero, their energies agreed within 0.13 meV per atom in nine of ten, but about one magnetic run in fifty ended in another state."}, "notes": ["A learned potential took the relaxation's first steps, and DFT finished it. No distortion of lower symmetry was looked for, except any that an order of spins or orbitals brings, so the crystal may be unstable against one.", "The hull is built from a list of measured and predicted phases of these elements, in the same method. Most of those were relaxed by a learned potential and then loosely by DFT, which in a few left the potential's cell as it was.", "In our tests the cohesive energies of 22 transition metals missed by 0.4 eV per atom on average, and a compound carries its elements' errors in proportion.", "The states at the Fermi level are averaged over about 0.1 eV.", "A label such as Ca1 counts that element's sites, in the structure's order.", "The formation energy is relative to fcc Ca, fcc Ag and tetragonal In.", "Our list of phases has no other structure of this formula, so none was compared."], "structure": {"cell": {"a": 17.076, "b": 4.588, "c": 10.551, "beta": 125.52}, "sites": [["Ca", "2a", 0, 0, 0], ["Ca", "4i", 0.3068, 0, 0.3027], ["Ag", "4i", 0.1225, 0, 0.837], ["Ag", "4i", 0.3396, 0, 0.7298], ["In", "2c", 0, 0, 0.5], ["In", "4i", 0.1571, 0, 0.4251], ["In", "4i", 0.323, 0, 0.9741], ["In", "4i", 0.4953, 0, 0.7053]], "relaxed_in": "r²SCAN", "before_relaxation": {"source": "a calculated one from the Alexandria database", "space_group": "C2/m", "cell": {"a": 17.349, "b": 4.557, "c": 10.82, "beta": 126.01}, "sites": [["Ca", "2a", 0, 0, 0], ["Ca", "4i", 0.3082, 0, 0.3025], ["Ag", "4i", 0.1212, 0, 0.831], ["Ag", "4i", 0.3422, 0, 0.74], ["In", "2c", 0, 0, 0.5], ["In", "4i", 0.1617, 0, 0.43], ["In", "4i", 0.3227, 0, 0.9767], ["In", "4i", 0.4923, 0, 0.7035]]}}, "values": {"formation_energy_eV_per_atom": -0.362, "energy_above_hull_meV_per_atom": 36, "cohesive_energy_eV_per_atom": 2.83, "band_gap_eV": 0.0, "states_at_fermi_level_per_eV_per_atom": 0.38, "unenhanced_sommerfeld_coefficient_mJ_per_K2_per_mol_of_atoms": 0.88, "density_g_per_cm3": 6.69, "volume_Å3_per_atom": 24.03, "magnetic_order": "none", "dimensions_of_bonding": 3, "is_polar": false, "nearest_neighbours_Å": {"Ag–In": 2.75, "Ca–Ag": 3.26}, "neighbours": {"Ca1": "6 Ag (2 at 3.39 and 4 at 3.44 Å) and 10 In (2 at 3.65, 4 at 3.68 and 4 at 3.83 Å)", "Ca2": "4 Ag (2 at 3.26 and 2 at 3.31 Å) and 10 In at 3.34 to 3.64 Å", "Ag1": "6 In at 2.82 to 2.90 Å and 3 Ca (2 at 3.31 and 1 at 3.39 Å)", "Ag2": "5 In at 2.75 to 2.90 Å and 4 Ca (2 at 3.26 and 2 at 3.44 Å)", "In1": "2 Ag at 2.89 Å (180° apart), 6 In (4 at 3.19 and 2 at 3.21 Å) and 4 Ca at 3.54 Å [cuboctahedron]", "In2 and In4": "3 Ag at 2.82 to 2.90 Å, 5 In at 2.98 to 3.46 Å and 4 Ca at 3.43 to 3.83 Å", "In3": "4 Ag (1 at 2.75, 2 at 2.82 and 1 at 2.84 Å), 1 In at 2.98 Å and 5 Ca (2 at 3.34, 1 at 3.64 and 2 at 3.68 Å) [2 more In at 3.66 Å]"}, "lowest_mixture_of_other_formulas": [{"formula": "CaIn2", "space_group": "P6_3/mmc", "share_of_atoms": 0.643, "formation_energy_eV_per_atom": -0.594, "structure_is_from": "the Materials Project"}, {"formula": "Ag5In", "space_group": "C2/m", "share_of_atoms": 0.214, "formation_energy_eV_per_atom": -0.04, "structure_is_from": "Alexandria"}, {"formula": "Ag3In", "space_group": "Pmmn", "share_of_atoms": 0.143, "formation_energy_eV_per_atom": -0.054, "structure_is_by_analogy": true}], "energy_above_that_mixture_meV_per_atom": 36}, "notes_on_the_results": {"notes": ["The relaxed crystal is itself among the listed phases, one from Alexandria.", "No moments survive from a start with parallel spins."]}, "run_times": {"relaxation_and_ground_state": ["The learned potential PET-MAD, first guess at the structure, which DFT may not use (14 atoms): 10 s on 4 vCPUs (Intel Xeon).", "r²SCAN single point, 2 runs (14 atoms): 24 s (96 k-points, light settings) and 30 s (36 k-points, spin-polarised) on 4 vCPUs (AMD EPYC).", "r²SCAN single point, 2 runs (14 atoms): 12 s (96 k-points, spin-polarised, light settings) and 16 s (288 k-points) on 16 vCPUs (AMD EPYC).", "r²SCAN relaxation, 2 runs (14 atoms): 19 s (135 k-points, 6 steps) and 36 s (288 k-points, 4 steps) on 16 vCPUs (AMD EPYC).", "r²SCAN single point with band energies (14 atoms, 135 k-points, bands at 218 k-points): 35 s on 16 vCPUs (AMD EPYC).", "Together these used 36 vCPU-minutes."]}}